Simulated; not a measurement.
{"formula": "KCl", "space_group": "Fm-3m", "property": "Bader charges", "method": {"name": "r²SCAN+rVV10, with Bader's analysis of the density", "program": "our DFT code", "known_error": "In our tests on over 100 crystals, our DFT code's and VASP's mean charges of an element differed by 0.01 e in the median, and by about 0.3 e at most, in perchlorates, where our DFT code's match a calculation with all the electrons."}, "notes": ["A Bader charge is not an oxidation state: in a salt it's usually smaller, and in an alloy it also counts how the atoms share the space.", "Our own script averages the atoms' charges, and gives any maximum of the density on a bond between two like atoms of a non-metal or metalloid to those atoms.", "The remaining notes are on the crystal's structure and ground state.", "The gap of a halide in r²SCAN+rVV10 is typically 25 to 35% too narrow, by our tests."], "caution": "The crystal's structure or ground state is in some doubt; see the notes after the results.", "values": {"mean_charges_e": {"K": 0.85, "Cl": -0.85}, "mean_basin_volumes_Å3": {"K": 21.3, "Cl": 39.3}}, "structure": {"cell": {"a": 6.235}, "sites": [["K", "4a", 0, 0, 0], ["Cl", "4b", 0.5, 0.5, 0.5]], "relaxed_in": "r²SCAN+rVV10", "starting_structure": "a measured one from the Crystallography Open Database"}, "ground_state": {"method": "r²SCAN+rVV10", "program": "our DFT code", "energy_above_hull_meV_per_atom": 0, "magnetic_order": "none"}, "notes_on_the_results": {"notes": ["The remaining notes are on the crystal's structure and ground state.", "Learned potentials relaxed some other structures of this formula and put them higher, and DFT didn't calculate them, so one may still be lower."]}, "run_times": {"this_property": ["Our DFT code, r²SCAN+rVV10 single point with Bader charges (2 atoms, 9×9×9 k-mesh): 2 s on 4 vCPUs (AMD EPYC)."]}}